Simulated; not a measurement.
{"formula": "LaHoPdTe3", "space_group": "P2_1/m", "property": "electric field gradients and quadrupole couplings", "method": {"name": "r²SCAN+rVV10", "program": "our DFT code", "known_error": "In our tests on 74 crystals, 83 quadrupole couplings of various elements lay typically 10% from the measured ones, and within 25% four times in five, though small ones can be far off."}, "notes": ["The gradients are for atoms at rest. Vzz is the tensor's principal value of largest size. A coupling is the size of eQVzz/h, for the isotope's tabulated quadrupole moment Q (Stone, IAEA, INDC(NDS)-0833, 2021). A site's number counts its element's sites in the structure's order.", "Spin–orbit coupling is left out, which can move the gradients at and beside Te. In our tests it moved some heavy elements' by next to nothing, and Bi's in Bi₂Se₃ by over half.", "The gradient at Pd is what is left of large parts that cancel. In our repeats of gradients over 0.3 × 10²¹ V/m² that passed our other checks, our DFT code's and VASP's sizes differed by over a quarter at 3 of 36 sites of Pd and 12 of 55 of Pt.", "In our tests on five metals of lanthanides with 4f in the core, each relaxed in both codes, our DFT code's and VASP's gradients at atoms other than the lanthanide and Pt differed by up to a quarter, and small ones and their asymmetries by more.", "Any hyperfine field from the 4f moments of Ho is left out.", "The remaining notes are on the crystal's structure and ground state.", "Ho is calculated as trivalent, with its 4f electrons held in the core, so their moment and levels are left out. Its PAW file is pslibrary's, regenerated with an added f projector that was set by agreement with VASP.", "The ground state's values with spin–orbit coupling are our DFT code's without it, plus the changes that VASP finds in r²SCAN, since our DFT code can't add it with our PAW files that hold 4f electrons in the core."], "caution": "Some of these results are doubtful; see the notes after them.", "values": {"sites": {"La": {"Vzz_1e21_V_per_m2": 6.93, "asymmetry": 0.72, "Vzz_axis": "at 66° to its shortest bond (to Te)", "isotope": "139La", "quadrupole_coupling_size_MHz": 34.5, "highest_NQR_line_MHz": 6.98}, "Ho": {"Vzz_1e21_V_per_m2": null}, "Pd": {"Vzz_1e21_V_per_m2": 1.16, "asymmetry": 0.7, "isotope": "105Pd", "quadrupole_coupling_size_MHz": 18.5, "highest_NQR_line_MHz": 5.16}, "Te1": {"Vzz_1e21_V_per_m2": 14.3, "asymmetry": 0.44}, "Te2": {"Vzz_1e21_V_per_m2": -5.25, "asymmetry": 0.2}, "Te3": {"Vzz_1e21_V_per_m2": 21.0, "asymmetry": 0.64}}}, "structure": {"cell": {"a": 8.183, "b": 4.273, "c": 10.154, "beta": 102.97}, "sites": [["La", "2e", 0.2057, 0.25, 0.2941], ["Ho", "2e", 0.6856, 0.25, 0.1753], ["Pd", "2e", 0.0827, 0.25, 0.5943], ["Te", "2e", 0.0695, 0.25, 0.8585], ["Te", "2e", 0.5871, 0.25, 0.8566], ["Te", "2e", 0.7258, 0.25, 0.4691]], "relaxed_in": "r²SCAN+rVV10", "starting_structure": "a calculated one from the Alexandria database"}, "ground_state": {"method": "r²SCAN+rVV10", "program": "our DFT code", "energy_above_hull_meV_per_atom": 0, "magnetic_order_without_4f_moments": "none"}, "notes_on_the_results": {"notes": ["In 10²¹ V/m², Vzz comes out as +2.0 (asymmetry 0.99) at Ho. That isn't given as a value, since the 4f electrons are frozen as a round shell, which leaves out their own gradient.", "At Pd, Te1, Te2 and Te3, a coarser mesh of k-points may change the gradient by up to a quarter, or by 0.04 × 10²¹ V/m² where it is small.", "Where the asymmetry is near 1, Vzz's sign and axis say little.", "The remaining notes are on the crystal's structure and ground state.", "The ground state's bands, in r²SCAN+rVV10, touch or overlap only slightly, and that functional can close a real gap."]}, "run_times": {"this_property": ["Our DFT code, r²SCAN+rVV10 single point with electric field gradients, 2 runs (12 atoms): 52 s (240 k-points) and 87 s (540 k-points) on 16 vCPUs (Intel Xeon)."]}}